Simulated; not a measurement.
{"formula": "Zn2V4O9", "space_group": "P-1", "property": "relaxed structure and formation energy", "method": {"name": "r²SCAN+U (U = 1 eV on V)", "program": "dft", "known_error": "On oxides and halides with a U in our tests, it missed measured formation enthalpies by 0.03 eV per atom and volumes by 1% on average. Its competing phases and elements may have used any of our builds. Put on one zero, their energies agreed within 0.13 meV per atom in nine of ten, but about one magnetic run in fifty ended in another state."}, "notes": ["The hull is built from a list of measured and predicted phases of these elements, in the same method. Most of those were relaxed by a learned potential and then loosely by DFT, which in a few left the potential's cell as it was.", "The energies of the metals with a U, and of O₂, F₂ and Cl₂, each have a shift that is fitted to measured formation enthalpies.", "A label such as Zn1 counts that element's sites, in the structure's order.", "The formation energy is relative to hcp Zn, V's fitted energy and O₂'s fitted energy.", "Our list of phases has no other structure of this formula, so none was compared.", "In our tests on oxides, the gap in r²SCAN with a U missed measured ones by 0.5 eV on average, and was about as often too wide as too narrow.", "r²SCAN+U can choose the wrong magnetic order, or give one to a crystal that really has none."], "caution": "Some of these results are doubtful; see the notes after them.", "structure": {"cell": {"a": 5.008, "b": 5.031, "c": 13.811, "alpha": 89, "beta": 89.41, "gamma": 60.24}, "sites": [["Zn", "2i", 0.0138, 0.0059, 0.3571], ["Zn", "2i", 0.0156, 0.9916, 0.143], ["V", "2i", 0.3276, 0.3235, 0.685], ["V", "2i", 0.3319, 0.32, 0.9821], ["V", "2i", 0.3489, 0.3334, 0.1879], ["V", "2i", 0.3452, 0.3211, 0.4819], ["O", "2i", 0.0068, 0.6679, 0.2477], ["O", "2i", 0.0305, 0.6179, 0.5801], ["O", "2i", 0.0349, 0.3455, 0.0813], ["O", "2i", 0.3124, 0.01, 0.2498], ["O", "2i", 0.345, 0.0109, 0.5841], ["O", "2i", 0.3481, 0.6199, 0.0789], ["O", "2i", 0.3477, 0.6627, 0.7526], ["O", "2i", 0.3682, 0.9845, 0.9153], ["O", "2i", 0.3829, 0.6559, 0.4194]], "relaxed_in": "r²SCAN+U (U = 1 eV on V)", "before_relaxation": {"source": "a calculated one from the Alexandria database", "space_group": "P-1", "cell": {"a": 5.092, "b": 5.116, "c": 14.064, "alpha": 88.96, "beta": 89.37, "gamma": 60.29}, "sites": [["Zn", "2i", 0.0124, 0.0067, 0.3571], ["Zn", "2i", 0.0127, 0.9913, 0.1438], ["V", "2i", 0.3303, 0.3239, 0.6849], ["V", "2i", 0.3329, 0.3207, 0.9825], ["V", "2i", 0.3442, 0.3339, 0.1872], ["V", "2i", 0.3446, 0.3211, 0.4823], ["O", "2i", 0.0058, 0.6708, 0.2462], ["O", "2i", 0.0326, 0.6166, 0.5799], ["O", "2i", 0.0351, 0.3441, 0.0814], ["O", "2i", 0.3076, 0.0127, 0.2499], ["O", "2i", 0.3454, 0.012, 0.5842], ["O", "2i", 0.346, 0.6193, 0.0786], ["O", "2i", 0.3497, 0.6652, 0.7528], ["O", "2i", 0.3717, 0.9829, 0.9153], ["O", "2i", 0.3808, 0.6578, 0.4199]]}}, "values": {"formation_energy_eV_per_atom": -2.252, "energy_above_hull_meV_per_atom": 59, "band_gap_eV": 0.16, "gap_is_direct": false, "least_direct_gap_eV": 0.19, "density_g_per_cm3": 5.26, "volume_Å3_per_atom": 10.07, "magnetic_order": "ferromagnetic", "kind_of_order_is_decided_in_this_method": true, "net_moment_μB_per_formula_unit": 6.0, "dimensions_of_bonding": 3, "is_polar": false, "nearest_neighbours_Å": {"V–O": 1.74, "Zn–O": 2.0}, "neighbours": {"Zn1 and Zn2": "6 O at 2.00 to 2.31 Å [ZnO₆ octahedron, uneven bonds, angles 79 to 105°]", "V1": "6 O at 1.89 to 2.09 Å [VO₆ octahedron, uneven bonds, angles 76 to 103°]", "V2, V3 and V4": "6 O at 1.74 to 2.14 Å [VO₆ octahedron, uneven bonds, angles 75 to 105°]", "O1 and O4": "2 V at 1.89 to 1.96 Å and 2 Zn at 2.10 to 2.31 Å", "O2, O3, O5, O6, O8 and O9": "3 V at 1.87 to 2.14 Å and 1 Zn at 2.00 to 2.04 Å", "O7": "2 V at 1.74 and 2.01 Å (131° apart) and 2 Zn at 2.30 and 2.31 Å"}, "shortest_distances_of_other_pairs_Å": {"V–V": 2.81, "Zn–V": 2.92, "Zn–Zn": 2.96}, "lowest_mixture_of_other_formulas": [{"formula": "ZnV2O4", "space_group": "I4_1/a", "share_of_atoms": 0.622, "formation_energy_eV_per_atom": -2.34, "structure_is_from": "the Materials Project"}, {"formula": "Zn2V2O7", "space_group": "C2/c", "share_of_atoms": 0.244, "formation_energy_eV_per_atom": -2.153, "structure_is_from": "the Materials Project"}, {"formula": "VO2", "space_group": "P2_1/c", "share_of_atoms": 0.133, "formation_energy_eV_per_atom": -2.465, "structure_is_from": "our own calculations"}], "energy_above_that_mixture_meV_per_atom": 59}, "notes_on_the_results": {"notes": ["DFT reaches this structure both by itself and after a learned potential has taken the relaxation's first steps. No distortion of lower symmetry was looked for, except any that an order of spins or orbitals brings, so the crystal may be unstable against one.", "Through its 6 O, each Zn shares a face with 1 Zn, edges with 3 V, and corners with 9 V. Through their 6 O, V1 and V3 each share a face with 1 V, edges with 3 Zn, and corners with 3 Zn and 6 V (V–O–V 119 to 140°). Through their 6 O, V2 and V4 each share a face with 1 V, edges with 3 V, and corners with 6 Zn and 3 V (V–O–V 134 to 140°).", "Occupations of the d shells' natural orbitals, out of 1 for each spin, with U = 1 eV on V: V1, majority 0.94, 0.91, 0.30, 0.23, 0.21 and minority 0.23, 0.20, 0.11, 0.08, 0.07; V2, majority 0.97, 0.62, 0.32, 0.26, 0.20 and minority 0.26, 0.24, 0.14, 0.11, 0.09; V3, majority 0.96, 0.38, 0.32, 0.30, 0.27 and minority 0.29, 0.26, 0.17, 0.16, 0.10; V4, majority 0.97, 0.63, 0.32, 0.26, 0.21 and minority 0.26, 0.24, 0.13, 0.11, 0.09.", "The electrons with a U may settle in several states, and this is the lowest that a search found in this cell.", "The band gap is indirect, from the zone-boundary point k = (0.5, 0, 0) to Γ. Both edges of the gap belong to the majority spin. The least direct gap within one spin lies at the zone-boundary point k = (0.5, 0, 0). Here k is in the reciprocal axes of the conventional cell."]}, "run_times": {"relaxation_and_ground_state": ["The learned potential PET-OMat, first guess at the structure, which DFT may not use (30 atoms): 10 s on 4 vCPUs (AMD EPYC).", "r²SCAN+U single point, 6 runs (30 atoms, spin-polarised): from 18 s (24 k-points, light settings) to 5.0 min (40 k-points) on 4 vCPUs, summing to 8.4 min.", "r²SCAN+U single point, 55 runs: from 12 s (30 atoms, 72 k-points, light settings) to 1.8 min (60 atoms, 36 k-points, spin-polarised, light settings) on 16 vCPUs, summing to 40 min.", "r²SCAN+U single point (30 atoms, 192 k-points, spin-polarised): 5 s on one H100 GPU.", "r²SCAN+U search for the lowest filling of the orbitals, 3 runs (30 atoms, 9 k-points, spin-polarised, light settings): 18 s to 6.3 min each on 4 vCPUs, summing to 8.4 min.", "r²SCAN+U relaxation, 2 runs (30 atoms, 160 k-points, spin-polarised): 6 s (2 steps) and 13 s (14 steps) on one H100 GPU.", "r²SCAN+U relaxation, 11 runs (spin-polarised): from 26 s (30 atoms, 40 k-points, 9 steps) to 22 min (30 atoms, 160 k-points, 24 steps) on 16 vCPUs, summing to 77 min.", "r²SCAN+U single point with band energies (30 atoms, 160 k-points, bands at 235 k-points, spin-polarised): 67 s on 16 vCPUs (AMD EPYC).", "r²SCAN+U single point with band energies (30 atoms, 160 k-points, bands at 62 k-points, spin-polarised): 5 s on one H100 GPU.", "Together these used 32 vCPU-hours and 29 s of an H100."]}}